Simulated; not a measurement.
{"material": "AlAs/Zn₀.₇₅Mg₀.₂₅S₀.₁₈₇₅Se₀.₈₁₂₅ on Ge(110)", "family": "junctions between semiconductors of different families", "design": {"substrate": "Ge", "face": "110", "first": "AlAs", "second": "Zn0.75Mg0.25S0.1875Se0.8125"}, "junction": "AlAs/Zn₀.₇₅Mg₀.₂₅S₀.₁₈₇₅Se₀.₈₁₂₅ on Ge(110)", "substrate": "Ge", "face": "110", "method": "VASP. Each layer is strained to the substrate's lattice and relaxed in r²SCAN+rVV10. Its band edges are HSE06's, plus the shift that spin–orbit coupling gives the valence edge in r²SCAN. A superlattice of the two, relaxed in r²SCAN, lines them up. An alloy's conduction edge is the centre of its lowest unfolded valley. Its valence edge comes from the centre of its cell's three top levels, split again by the standard three-band formula, with its parents' calculated splitting under this strain and the cell's own strength of spin–orbit coupling.", "check_against_measurements": {"summary": "Against 14 measured junctions between families, the barrier for holes missed by 0.38 eV on average and by up to 0.75. Ten have germanium or its tin alloy as one side, six of them from one laboratory, and all ten steps came out too large in size. Only two join a III–V to a II–VI, and both came out about 0.2 eV too small. The other two, with silicon and copper chloride, came out 0.6 eV too small, and silicon-rich layers were left out of these rules after that was seen. Ten were measured on (001), where the offset depends on the interface's make-up, and all were calculated on (110). Barriers for electrons missed by 0.34 on average, their changes were no better than predicting none, and the gaps weren't scored.", "properties": {"barrier for holes": {"bar": "missed, with values 0.38 eV off on average against a bar of 0.34, though its error in a change is 0.17 where predicting no change has 0.49", "least_change_taken_as_resolved": "0.65 eV"}}, "failed": {"barrier for electrons": "an error in a change of 0.34 eV, against a bar of 0.17 and 0.33 for predicting no change"}}, "limits": "The atoms are at rest and the interfaces abrupt. Each layer is taken as coherent and uniform, whether or not it could be grown so. This method's gaps are mostly too small, by up to about 0.3 eV in cubic III–V compounds, 0.5 in cubic II–VI ones and 0.9 in ZnO, so it can close a narrow gap that is really open. Real interfaces between families mix and dope each other, which is left out. Against the centre of the top levels in cells of 256 atoms, in r²SCAN without spin–orbit coupling, an alloy's valence edge was mostly within 0.04 eV, but up to 0.12 too low in alloys of very unlike anions, whose highest, partly localised level lay up to 0.18 above it. The small cell also mixes the valleys, so the conduction edge can lie 0.3 eV above the cell's lowest level, and is then uncertain by about 0.1.", "definition": "A barrier is the step in energy that a carrier meets in passing from the first layer into the second, as the mean of the superlattice's two interfaces. For electrons it is the second layer's conduction edge less the first's, and for holes the first layer's valence edge less the second's.", "barriers_eV": {"HSE06": {"electrons": -0.152, "holes": 0.875}, "HSE06 with spin–orbit coupling": {"electrons": -0.152, "holes": 0.864}}, "alignment_as_calculated": "of type II, with electrons in the second layer and holes in the first, whose edges lie 1.81 eV apart, though its smaller barrier is near enough to zero for the method's error to change the type", "first_layer": {"material": "AlAs", "cell": "four atoms", "unstrained_a_by_Vegards_law_A": 5.665, "mean_strain_in_plane_percent": -0.26, "strain_along_growth_axis_percent": 0.2, "mean_tensile_stress_in_plane_GPa": -0.5, "mean_bond_lengths_A": {"Al–As": 2.45}, "band_gap_eV": {"HSE06": 2.061, "HSE06 with spin–orbit coupling": 1.967}, "HSE06_valleys_above_conduction_edge_eV": {"X": [0.01, 0.01, 0.0], "Δ": [0.16, 0.16, 0.15], "L": [0.87, 0.87, 0.82, 0.82], "Γ": [0.86]}, "r2SCAN_splitting_of_top_two_valence_bands_eV": 0.021, "structure_before_relaxing": {"cell_A": [[3.995, 0.0, 0.0], [0.0, 5.65, 0.0], [0.0, 0.0, 4.012]], "symbols": ["Al", "As", "Al", "As"], "positions_A": [[0.0, 0.0, 1.003], [0.0, 1.412, 3.009], [1.998, 2.825, 3.009], [1.998, 4.238, 1.003]]}, "structure_after_relaxing": {"cell_A": [[3.995, 0.0, 0.0], [0.0, 5.65, 0.0], [0.0, 0.0, 4.014]], "symbols": ["Al", "As", "Al", "As"], "positions_A": [[0.0, 0.002, 1.003], [-0.0, 1.411, 3.01], [1.998, 2.827, 3.01], [1.998, 4.236, 1.003]]}}, "second_layer": {"material": "Zn0.75Mg0.25S0.1875Se0.8125", "cell": "one special quasirandom structure of 32 atoms", "unstrained_a_by_Vegards_law_A": 5.667, "mean_strain_in_plane_percent": -0.3, "strain_along_growth_axis_percent": 0.14, "mean_tensile_stress_in_plane_GPa": -0.4, "mean_bond_lengths_A": {"Mg–S": 2.442, "Mg–Se": 2.531, "Zn–S": 2.353, "Zn–Se": 2.448}, "band_gap_eV": {"HSE06": 2.784, "HSE06 with spin–orbit coupling": 2.679}, "HSE06_valleys_above_conduction_edge_eV": {"Γ": [0.0], "X": [1.17, 1.16, 1.12], "L": [1.33, 1.32, 1.24, 1.25], "Δ": [1.31, 1.29, 1.27]}, "splitting_of_top_two_valence_bands_from_its_parents_under_this_strain_eV": 0.02, "small_cells_own_highest_level_above_the_valence_edge_eV": 0.016, "structure_before_relaxing": {"cell_A": [[7.99, 0.0, 0.0], [0.0, 11.3, 0.0], [0.0, 0.0, 8.029]], "symbols": ["Zn", "S", "Zn", "Se", "Zn", "Se", "Zn", "Se", "Zn", "S", "Mg", "Se", "Zn", "Se", "Zn", "Se", "Mg", "Se", "Zn", "Se", "Mg", "Se", "Zn", "Se", "Mg", "S", "Zn", "Se", "Zn", "Se", "Zn", "Se"], "positions_A": [[0.0, 0.0, 1.004], [0.0, 1.412, 3.011], [1.998, 2.825, 3.011], [1.998, 4.238, 1.004], [0.0, 0.0, 5.018], [0.0, 1.412, 7.025], [1.998, 2.825, 7.025], [1.998, 4.238, 5.018], [0.0, 5.65, 1.004], [0.0, 7.062, 3.011], [1.998, 8.475, 3.011], [1.998, 9.888, 1.004], [0.0, 5.65, 5.018], [0.0, 7.062, 7.025], [1.998, 8.475, 7.025], [1.998, 9.888, 5.018], [3.995, 0.0, 1.004], [3.995, 1.412, 3.011], [5.993, 2.825, 3.011], [5.993, 4.238, 1.004], [3.995, 0.0, 5.018], [3.995, 1.412, 7.025], [5.993, 2.825, 7.025], [5.993, 4.238, 5.018], [3.995, 5.65, 1.004], [3.995, 7.062, 3.011], [5.993, 8.475, 3.011], [5.993, 9.888, 1.004], [3.995, 5.65, 5.018], [3.995, 7.062, 7.025], [5.993, 8.475, 7.025], [5.993, 9.888, 5.018]]}, "structure_after_relaxing": {"cell_A": [[7.99, 0.0, 0.0], [0.0, 11.3, 0.0], [0.0, 0.0, 8.026]], "symbols": ["Zn", "S", "Zn", "Se", "Zn", "Se", "Zn", "Se", "Zn", "S", "Mg", "Se", "Zn", "Se", "Zn", "Se", "Mg", "Se", "Zn", "Se", "Mg", "Se", "Zn", "Se", "Mg", "S", "Zn", "Se", "Zn", "Se", "Zn", "Se"], "positions_A": [[-0.008, 0.043, 1.063], [0.003, 1.395, 3.015], [1.904, 2.797, 3.017], [1.924, 4.225, 1.033], [-0.017, 0.051, 4.957], [-0.004, 1.406, 7.017], [1.953, 2.889, 7.012], [1.983, 4.273, 4.982], [-0.022, 5.682, 1.06], [-0.064, 6.984, 3.009], [1.971, 8.335, 3.037], [1.936, 9.858, 0.998], [-0.016, 5.684, 4.958], [0.002, 7.02, 7.022], [1.961, 8.477, 7.017], [1.926, 9.885, 5.036], [4.002, 0.011, 0.981], [3.994, 1.519, 3.0], [6.091, 2.783, 3.017], [6.056, 4.2, 1.03], [3.999, 0.02, 5.016], [3.996, 1.551, 7.015], [6.037, 2.878, 7.017], [6.015, 4.242, 4.991], [4.004, 5.681, 1.069], [4.063, 7.059, 3.073], [6.026, 8.357, 3.02], [6.057, 9.817, 1.036], [4.02, 5.669, 4.958], [3.998, 7.1, 6.965], [6.034, 8.474, 7.013], [6.059, 9.835, 4.981]]}}, "superlattice_before_relaxing": {"cell_A": [[7.99, 0.0, 0.0], [0.0, 11.3, 0.0], [0.0, 0.0, 32.107]], "symbols": ["Al", "As", "Al", "As", "Al", "As", "Al", "As", "Al", "As", "Al", "As", "Al", "As", "Al", "As", "Al", "As", "Al", "As", "Al", "As", "Al", "As", "Al", "As", "Al", "As", "Al", "As", "Al", "As", "Al", "As", "Al", "As", "Al", "As", "Al", "As", "Al", "As", "Al", "As", "Al", "As", "Al", "As", "Al", "As", "Al", "As", "Al", "As", "Al", "As", "Al", "As", "Al", "As", "Al", "As", "Al", "As", "Zn", "S", "Zn", "Se", "Zn", "Se", "Zn", "Se", "Zn", "S", "Mg", "Se", "Zn", "Se", "Zn", "Se", "Mg", "Se", "Zn", "Se", "Mg", "Se", "Zn", "Se", "Mg", "S", "Zn", "Se", "Zn", "Se", "Zn", "Se", "Zn", "S", "Zn", "Se", "Zn", "Se", "Zn", "Se", "Zn", "S", "Mg", "Se", "Zn", "Se", "Zn", "Se", "Mg", "Se", "Zn", "Se", "Mg", "Se", "Zn", "Se", "Mg", "S", "Zn", "Se", "Zn", "Se", "Zn", "Se"], "positions_A": [[7.99, 0.002, 1.003], [7.99, 1.411, 3.01], [1.998, 2.827, 3.01], [1.998, 4.236, 1.003], [7.99, 0.002, 5.017], [7.99, 1.411, 7.024], [1.998, 2.827, 7.024], [1.998, 4.236, 5.017], [7.99, 0.002, 9.031], [7.99, 1.411, 11.038], [1.998, 2.827, 11.038], [1.998, 4.236, 9.031], [7.99, 0.002, 13.045], [7.99, 1.411, 15.052], [1.998, 2.827, 15.052], [1.998, 4.236, 13.045], [7.99, 5.652, 1.003], [7.99, 7.061, 3.01], [1.998, 8.477, 3.01], [1.998, 9.886, 1.003], [7.99, 5.652, 5.017], [7.99, 7.061, 7.024], [1.998, 8.477, 7.024], [1.998, 9.886, 5.017], [7.99, 5.652, 9.031], [7.99, 7.061, 11.038], [1.998, 8.477, 11.038], [1.998, 9.886, 9.031], [7.99, 5.652, 13.045], [7.99, 7.061, 15.052], [1.998, 8.477, 15.052], [1.998, 9.886, 13.045], [3.995, 0.002, 1.003], [3.995, 1.411, 3.01], [5.993, 2.827, 3.01], [5.993, 4.236, 1.003], [3.995, 0.002, 5.017], [3.995, 1.411, 7.024], [5.993, 2.827, 7.024], [5.993, 4.236, 5.017], [3.995, 0.002, 9.031], [3.995, 1.411, 11.038], [5.993, 2.827, 11.038], [5.993, 4.236, 9.031], [3.995, 0.002, 13.045], [3.995, 1.411, 15.052], [5.993, 2.827, 15.052], [5.993, 4.236, 13.045], [3.995, 5.652, 1.003], [3.995, 7.061, 3.01], [5.993, 8.477, 3.01], [5.993, 9.886, 1.003], [3.995, 5.652, 5.017], [3.995, 7.061, 7.024], [5.993, 8.477, 7.024], [5.993, 9.886, 5.017], [3.995, 5.652, 9.031], [3.995, 7.061, 11.038], [5.993, 8.477, 11.038], [5.993, 9.886, 9.031], [3.995, 5.652, 13.045], [3.995, 7.061, 15.052], [5.993, 8.477, 15.052], [5.993, 9.886, 13.045], [7.982, 0.043, 17.118], [0.003, 1.395, 19.07], [1.904, 2.797, 19.073], [1.924, 4.225, 17.089], [7.974, 0.051, 21.012], [7.986, 1.406, 23.073], [1.953, 2.889, 23.067], [1.983, 4.273, 21.038], [7.968, 5.682, 17.115], [7.926, 6.984, 19.064], [1.971, 8.335, 19.092], [1.936, 9.858, 17.053], [7.974, 5.684, 21.013], [0.002, 7.02, 23.077], [1.961, 8.477, 23.073], [1.926, 9.885, 21.092], [4.002, 0.011, 17.037], [3.994, 1.519, 19.055], [6.091, 2.783, 19.073], [6.056, 4.2, 17.085], [3.999, 0.02, 21.072], [3.996, 1.551, 23.07], [6.037, 2.878, 23.072], [6.015, 4.242, 21.047], [4.004, 5.681, 17.124], [4.063, 7.059, 19.129], [6.026, 8.357, 19.076], [6.057, 9.817, 17.091], [4.02, 5.669, 21.014], [3.998, 7.1, 23.02], [6.034, 8.474, 23.068], [6.059, 9.835, 21.037], [7.982, 0.043, 25.144], [0.003, 1.395, 27.096], [1.904, 2.797, 27.099], [1.924, 4.225, 25.115], [7.974, 0.051, 29.038], [7.986, 1.406, 31.099], [1.953, 2.889, 31.093], [1.983, 4.273, 29.064], [7.968, 5.682, 25.141], [7.926, 6.984, 27.09], [1.971, 8.335, 27.118], [1.936, 9.858, 25.079], [7.974, 5.684, 29.039], [0.002, 7.02, 31.103], [1.961, 8.477, 31.099], [1.926, 9.885, 29.118], [4.002, 0.011, 25.063], [3.994, 1.519, 27.081], [6.091, 2.783, 27.099], [6.056, 4.2, 25.111], [3.999, 0.02, 29.098], [3.996, 1.551, 31.096], [6.037, 2.878, 31.098], [6.015, 4.242, 29.073], [4.004, 5.681, 25.15], [4.063, 7.059, 27.155], [6.026, 8.357, 27.102], [6.057, 9.817, 25.117], [4.02, 5.669, 29.04], [3.998, 7.1, 31.046], [6.034, 8.474, 31.094], [6.059, 9.835, 29.063]]}, "superlattice_after_relaxing": {"cell_A": [[7.99, 0.0, 0.0], [0.0, 11.3, 0.0], [0.0, 0.0, 32.107]], "symbols": ["Al", "As", "Al", "As", "Al", "As", "Al", "As", "Al", "As", "Al", "As", "Al", "As", "Al", "As", "Al", "As", "Al", "As", "Al", "As", "Al", "As", "Al", "As", "Al", "As", "Al", "As", "Al", "As", "Al", "As", "Al", "As", "Al", "As", "Al", "As", "Al", "As", "Al", "As", "Al", "As", "Al", "As", "Al", "As", "Al", "As", "Al", "As", "Al", "As", "Al", "As", "Al", "As", "Al", "As", "Al", "As", "Zn", "S", "Zn", "Se", "Zn", "Se", "Zn", "Se", "Zn", "S", "Mg", "Se", "Zn", "Se", "Zn", "Se", "Mg", "Se", "Zn", "Se", "Mg", "Se", "Zn", "Se", "Mg", "S", "Zn", "Se", "Zn", "Se", "Zn", "Se", "Zn", "S", "Zn", "Se", "Zn", "Se", "Zn", "Se", "Zn", "S", "Mg", "Se", "Zn", "Se", "Zn", "Se", "Mg", "Se", "Zn", "Se", "Mg", "Se", "Zn", "Se", "Mg", "S", "Zn", "Se", "Zn", "Se", "Zn", "Se"], "positions_A": [[7.992, 0.039, 1.011], [7.993, 1.504, 2.979], [2.0, 2.925, 3.007], [1.997, 4.311, 0.998], [7.994, 0.098, 5.0], [7.995, 1.506, 7.011], [2.001, 2.926, 7.025], [2.001, 4.331, 5.016], [7.995, 0.1, 9.024], [7.994, 1.508, 11.034], [2.004, 2.923, 11.04], [2.001, 4.333, 9.032], [7.993, 0.093, 13.039], [7.988, 1.449, 15.069], [1.985, 2.856, 15.001], [1.999, 4.336, 13.051], [7.994, 5.693, 1.04], [7.994, 7.165, 2.995], [2.002, 8.581, 3.017], [2.003, 9.957, 1.007], [7.995, 5.749, 5.004], [7.996, 7.156, 7.013], [2.002, 8.572, 7.026], [2.002, 9.983, 5.025], [7.995, 5.75, 9.022], [7.994, 7.16, 11.027], [2.005, 8.571, 11.031], [2.002, 9.983, 9.028], [7.993, 5.746, 13.029], [7.992, 7.108, 15.049], [1.989, 8.509, 14.979], [2.002, 9.986, 13.034], [3.998, 0.049, 1.06], [4.0, 1.508, 3.017], [5.997, 2.926, 3.015], [5.998, 4.319, 1.014], [4.001, 0.097, 5.019], [4.001, 1.512, 7.015], [6.0, 2.925, 7.026], [5.999, 4.332, 5.021], [4.001, 0.097, 9.013], [4.0, 1.505, 11.009], [5.994, 2.924, 11.038], [5.999, 4.333, 9.031], [3.997, 0.114, 13.022], [3.996, 1.506, 15.007], [6.005, 2.851, 14.984], [5.996, 4.34, 13.045], [3.995, 5.697, 1.018], [3.998, 7.16, 2.985], [5.996, 8.582, 3.003], [5.992, 9.953, 0.981], [4.0, 5.748, 4.999], [4.0, 7.156, 7.009], [5.999, 8.573, 7.024], [5.998, 9.98, 5.017], [4.0, 5.748, 9.018], [3.999, 7.15, 11.025], [5.993, 8.572, 11.042], [5.998, 9.981, 9.032], [3.996, 5.764, 13.051], [3.993, 7.146, 15.057], [6.002, 8.502, 15.001], [5.994, 9.986, 13.053], [7.972, 0.065, 17.054], [-0.003, 1.304, 19.092], [1.899, 2.696, 19.076], [1.924, 4.15, 17.084], [7.971, -0.053, 21.018], [7.981, 1.302, 23.077], [1.951, 2.785, 23.067], [1.98, 4.174, 21.038], [7.972, 5.696, 17.006], [7.925, 6.869, 19.064], [1.958, 8.231, 19.076], [1.92, 9.799, 17.049], [7.967, 5.581, 21.017], [-0.003, 6.921, 23.08], [1.956, 8.384, 23.07], [1.925, 9.78, 21.076], [4.004, -0.045, 17.017], [3.99, 1.417, 19.073], [6.085, 2.685, 19.074], [6.067, 4.122, 17.072], [4.0, -0.09, 21.088], [3.987, 1.43, 23.096], [6.024, 2.766, 23.07], [6.002, 4.144, 21.048], [4.014, 5.629, 17.119], [4.051, 6.964, 19.148], [6.026, 8.238, 19.081], [6.064, 9.752, 17.112], [4.011, 5.578, 21.027], [3.989, 7.001, 23.035], [6.027, 8.372, 23.068], [6.055, 9.73, 21.032], [7.972, -0.063, 25.146], [-0.002, 1.296, 27.093], [1.903, 2.697, 27.096], [1.93, 4.124, 25.111], [7.974, -0.062, 29.026], [7.987, 1.377, 31.056], [1.973, 2.889, 31.168], [1.983, 4.171, 29.057], [7.969, 5.576, 25.141], [7.926, 6.879, 27.091], [1.964, 8.24, 27.12], [1.931, 9.758, 25.081], [7.969, 5.577, 29.039], [0.001, 6.997, 31.081], [1.98, 8.488, 31.212], [1.929, 9.776, 29.124], [3.996, -0.09, 25.109], [3.992, 1.411, 27.133], [6.084, 2.689, 27.101], [6.051, 4.096, 25.107], [4.004, -0.1, 29.148], [3.996, 1.439, 31.175], [6.016, 2.882, 31.204], [6.005, 4.136, 29.081], [4.008, 5.583, 25.161], [4.053, 6.962, 27.164], [6.023, 8.249, 27.097], [6.046, 9.714, 25.116], [4.015, 5.563, 29.04], [3.996, 7.016, 31.064], [6.012, 8.486, 31.175], [6.057, 9.726, 29.049]]}, "run_times": ["r²SCAN+rVV10 relaxation of a strained layer in VASP, 2 runs (4 to 32 atoms): 62 to 2,717 s each on 16 vCPUs (AMD EPYC, Intel Xeon).", "r²SCAN and HSE06 levels of a strained layer in VASP, 2 runs (4 to 32 atoms): 31 to 1,783 s each on 16 vCPUs (AMD EPYC, Intel Xeon).", "r²SCAN levels of a strained layer, without and with spin–orbit coupling, in VASP, 2 runs (4 to 32 atoms): 34 to 738 s each on 16 vCPUs (AMD EPYC, Intel Xeon).", "r²SCAN relaxation of the superlattice in VASP (128 atoms): 2,757 s on 60 vCPUs (AMD EPYC)."]}